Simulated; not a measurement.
{"series": "Selective deposition: a molecule's loss from a layer of hexyne [3-hexyne] on bare C54-TiSi₂(001), by each co-reactant", "what_changes": "the co-reactant", "about": "These values are gathered from the members' own records, and the series may have further members that aren't given here. A pair of members is compared in the methods that have both. The methods disagree on it if two put it in opposite orders, each by more than any stated margin, and it's otherwise too close to tell if one is within that margin. Signs are counted likewise. A percentage is null where the mean size is within the margin. Agreement between methods doesn't show that they're right.", "quantities": [{"quantity": "the energy of the fastest reaction's top, from the reactants, in eV", "methods_and_checks": ["Each member is the first loss from one small, full layer, of a molecule from its better-held half (or of the nearest pairs, for a disulfide). A molecule's going back as it came is left out of the losses by heat. Which sorts were searched depends on what lies near those molecules, such as a proton of the face's, so a difference between members may be their packings' doing. A lower path, or another reaction altogether, may exist. Plane-wave PAW DFT on slabs in the DFT code. Learned potentials proposed the structures, r²SCAN+rVV10 converged them, and any other method is a single point on those. Energies have no zero-point terms. The fastest of the searched reactions is taken for each member, by transition-state theory at 250 °C and 10 Pa, so its sort can change along the series. No rate can exceed the gas's collisions with a site. A star marks what is bound to the surface, and an amorphous face is one small patch, whose sites may not be typical. A product can fall back until its by-product leaves, or until a further step uses it up, which is assumed to take a second. An H atom that splits off an arriving molecule on a metal is assumed not to return. This method's transition states missed our check against measurements: r²SCAN+rVV10 put 18 of 19, mostly of small molecules on silicon and metals, lower against the gas than experiments do, and was off by 0.38 eV on average (76% of their mean size, or 3.7 decades in a rate at 250 °C), and rev-vdW-DF2 by 0.30 eV (59%). A second check judged r²SCAN+rVV10's mean errors by pass marks that we fixed beforehand. Its measurements are mostly of small molecules, and its desorptions mostly of weakly bound ones, near 200 K. The 55 free-energy barriers to desorption from metals were 22% off, mostly too high, which passes, but is no better than guessing one value for all (rev-vdW-DF2 was 30% off, mostly too low, and misses). Without Au and Ag r²SCAN+rVV10's error is 32%, which would miss. The 31 on bare oxides and graphite were 18% off, which passes (rev-vdW-DF2 was 29% off, and misses). The 20 prefactors of desorption were 1.5 decades off, mostly too high, which only just passes, but is no better than guessing one value for all. The 16 free-energy barriers to a first reaction on metals were 26% off, mostly too low, which misses (rev-vdW-DF2 was 26% off, mostly too low, and misses). The 14 free-energy barriers to a layer's decomposition on metals were 51% off, mostly too high, which misses, and is no better than guessing one value for all (rev-vdW-DF2 was 50% off, and misses). The worst was four times too high, in a perfect layer that left its fragments no free site, and 3 more layers gave no value. The 10 chances that a precursor reacts at a collision were 4.2 decades off, too high in 8, which misses, and is no better than guessing one value for all (rev-vdW-DF2 was 4.0 decades off, too high in 8, and misses). About half of those references are our estimates from the dose that saturates a face, whereas the calculation is for its best site. The 12 chances that H₂ or CH₄ reacts at a collision with a metal were 1.6 decades off, too high in 12, which passes (rev-vdW-DF2 was 1.0 decades off, too high in 10, and passes). The 43 full layers' densities were 27% off, which misses. On metals the outcome was right for 42 of 43 molecules that react on heating, and 18 of 27 that leave whole, which misses. Another 5 of its slowest cases hadn't ended. No rate was checked for a precursor of Mo, Ru or Hf, on a native oxide, or for any precursor on a layer. These are calculated steps on ideal slabs, and no forecast of whether or where a film grows, even where the methods agree. A rule that we built on such steps called 22 of 50 published cases of selective deposition rightly (44%), where always saying “no selectivity” gets 25."], "members": [{"member": "H₂ [hydrogen]", "note": "C₆H₉* + H₂ → hexyne + H*. Bonds other than its own changed too, and the energies include that. In r²SCAN+rVV10 its products lie 1.27 eV above that top, which can matter more to its rate. ", "r²SCAN+rVV10": 0.48, "rev-vdW-DF2": 0.5, "optB88-vdW": 0.56}]}, {"quantity": "the fastest reaction's barrier from the bound molecule, in eV", "methods_and_checks": ["Each member is the first loss from one small, full layer, of a molecule from its better-held half (or of the nearest pairs, for a disulfide). A molecule's going back as it came is left out of the losses by heat. Which sorts were searched depends on what lies near those molecules, such as a proton of the face's, so a difference between members may be their packings' doing. A lower path, or another reaction altogether, may exist. Plane-wave PAW DFT on slabs in the DFT code. Learned potentials proposed the structures, r²SCAN+rVV10 converged them, and any other method is a single point on those. Energies have no zero-point terms. The fastest of the searched reactions is taken for each member, by transition-state theory at 250 °C and 10 Pa, so its sort can change along the series. No rate can exceed the gas's collisions with a site. A star marks what is bound to the surface, and an amorphous face is one small patch, whose sites may not be typical. A product can fall back until its by-product leaves, or until a further step uses it up, which is assumed to take a second. An H atom that splits off an arriving molecule on a metal is assumed not to return. This method's transition states missed our check against measurements: r²SCAN+rVV10 put 18 of 19, mostly of small molecules on silicon and metals, lower against the gas than experiments do, and was off by 0.38 eV on average (76% of their mean size, or 3.7 decades in a rate at 250 °C), and rev-vdW-DF2 by 0.30 eV (59%). A second check judged r²SCAN+rVV10's mean errors by pass marks that we fixed beforehand. Its measurements are mostly of small molecules, and its desorptions mostly of weakly bound ones, near 200 K. The 55 free-energy barriers to desorption from metals were 22% off, mostly too high, which passes, but is no better than guessing one value for all (rev-vdW-DF2 was 30% off, mostly too low, and misses). Without Au and Ag r²SCAN+rVV10's error is 32%, which would miss. The 31 on bare oxides and graphite were 18% off, which passes (rev-vdW-DF2 was 29% off, and misses). The 20 prefactors of desorption were 1.5 decades off, mostly too high, which only just passes, but is no better than guessing one value for all. The 16 free-energy barriers to a first reaction on metals were 26% off, mostly too low, which misses (rev-vdW-DF2 was 26% off, mostly too low, and misses). The 14 free-energy barriers to a layer's decomposition on metals were 51% off, mostly too high, which misses, and is no better than guessing one value for all (rev-vdW-DF2 was 50% off, and misses). The worst was four times too high, in a perfect layer that left its fragments no free site, and 3 more layers gave no value. The 10 chances that a precursor reacts at a collision were 4.2 decades off, too high in 8, which misses, and is no better than guessing one value for all (rev-vdW-DF2 was 4.0 decades off, too high in 8, and misses). About half of those references are our estimates from the dose that saturates a face, whereas the calculation is for its best site. The 12 chances that H₂ or CH₄ reacts at a collision with a metal were 1.6 decades off, too high in 12, which passes (rev-vdW-DF2 was 1.0 decades off, too high in 10, and passes). The 43 full layers' densities were 27% off, which misses. On metals the outcome was right for 42 of 43 molecules that react on heating, and 18 of 27 that leave whole, which misses. Another 5 of its slowest cases hadn't ended. No rate was checked for a precursor of Mo, Ru or Hf, on a native oxide, or for any precursor on a layer. These are calculated steps on ideal slabs, and no forecast of whether or where a film grows, even where the methods agree. A rule that we built on such steps called 22 of 50 published cases of selective deposition rightly (44%), where always saying “no selectivity” gets 25."], "members": [{"member": "H₂ [hydrogen]", "note": "C₆H₉* + H₂ → hexyne + H*. Bonds other than its own changed too, and the energies include that. In r²SCAN+rVV10 its products lie 1.27 eV above that top, which can matter more to its rate. ", "r²SCAN+rVV10": 0.6, "rev-vdW-DF2": 0.6, "optB88-vdW": 0.62}]}, {"quantity": "the fastest reaction's effective free-energy barrier G at 250 °C and 10 Pa, in eV, such that its rate for a site is (kT/h) exp(−G/kT)", "methods_and_checks": ["Each member is the first loss from one small, full layer, of a molecule from its better-held half (or of the nearest pairs, for a disulfide). A molecule's going back as it came is left out of the losses by heat. Which sorts were searched depends on what lies near those molecules, such as a proton of the face's, so a difference between members may be their packings' doing. A lower path, or another reaction altogether, may exist. Plane-wave PAW DFT on slabs in the DFT code. Learned potentials proposed the structures, r²SCAN+rVV10 converged them, and any other method is a single point on those. Energies have no zero-point terms. The fastest of the searched reactions is taken for each member, by transition-state theory at 250 °C and 10 Pa, so its sort can change along the series. No rate can exceed the gas's collisions with a site. A star marks what is bound to the surface, and an amorphous face is one small patch, whose sites may not be typical. A product can fall back until its by-product leaves, or until a further step uses it up, which is assumed to take a second. An H atom that splits off an arriving molecule on a metal is assumed not to return. This method's transition states missed our check against measurements: r²SCAN+rVV10 put 18 of 19, mostly of small molecules on silicon and metals, lower against the gas than experiments do, and was off by 0.38 eV on average (76% of their mean size, or 3.7 decades in a rate at 250 °C), and rev-vdW-DF2 by 0.30 eV (59%). A second check judged r²SCAN+rVV10's mean errors by pass marks that we fixed beforehand. Its measurements are mostly of small molecules, and its desorptions mostly of weakly bound ones, near 200 K. The 55 free-energy barriers to desorption from metals were 22% off, mostly too high, which passes, but is no better than guessing one value for all (rev-vdW-DF2 was 30% off, mostly too low, and misses). Without Au and Ag r²SCAN+rVV10's error is 32%, which would miss. The 31 on bare oxides and graphite were 18% off, which passes (rev-vdW-DF2 was 29% off, and misses). The 20 prefactors of desorption were 1.5 decades off, mostly too high, which only just passes, but is no better than guessing one value for all. The 16 free-energy barriers to a first reaction on metals were 26% off, mostly too low, which misses (rev-vdW-DF2 was 26% off, mostly too low, and misses). The 14 free-energy barriers to a layer's decomposition on metals were 51% off, mostly too high, which misses, and is no better than guessing one value for all (rev-vdW-DF2 was 50% off, and misses). The worst was four times too high, in a perfect layer that left its fragments no free site, and 3 more layers gave no value. The 10 chances that a precursor reacts at a collision were 4.2 decades off, too high in 8, which misses, and is no better than guessing one value for all (rev-vdW-DF2 was 4.0 decades off, too high in 8, and misses). About half of those references are our estimates from the dose that saturates a face, whereas the calculation is for its best site. The 12 chances that H₂ or CH₄ reacts at a collision with a metal were 1.6 decades off, too high in 12, which passes (rev-vdW-DF2 was 1.0 decades off, too high in 10, and passes). The 43 full layers' densities were 27% off, which misses. On metals the outcome was right for 42 of 43 molecules that react on heating, and 18 of 27 that leave whole, which misses. Another 5 of its slowest cases hadn't ended. No rate was checked for a precursor of Mo, Ru or Hf, on a native oxide, or for any precursor on a layer. These are calculated steps on ideal slabs, and no forecast of whether or where a film grows, even where the methods agree. A rule that we built on such steps called 22 of 50 published cases of selective deposition rightly (44%), where always saying “no selectivity” gets 25."], "members": [{"member": "H₂ [hydrogen]", "note": "C₆H₉* + H₂ → hexyne + H*. Bonds other than its own changed too, and the energies include that. In r²SCAN+rVV10 its products lie 1.27 eV above that top, which can matter more to its rate. In r²SCAN+rVV10 that rate is 10^-8.5 s⁻¹. ", "r²SCAN+rVV10": 2.24, "rev-vdW-DF2": 2.19, "optB88-vdW": 2.29}]}]}